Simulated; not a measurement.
{"formula": "C12H12BN8Tl", "space_group": "P-1", "property": "orbital make-up of the electronic states", "method": {"name": "r²SCAN+rVV10, with Löwdin's projections of the states", "program": "our DFT code", "known_error": "In our tests on 61 crystals, our DFT code and VASP agreed within 0.05 eV on a centre and 1 point on a share nine times in ten, but another choice of orbitals often changes a share by 10 to 60% of itself, and typically moves a centre by 0.1 eV, or by 0.3 for an early metal's d and 0.7 for a metal's p."}, "notes": ["Our DFT code projects the states on free atoms' orbitals, made orthogonal by Löwdin's method, and our own script averages over energy, so counts and shares are approximate.", "A shell's centre is the mean energy of the middle 80% of its filled states, over all its element's atoms, and its marks are the means around their 10% and 90% points. Its count includes its share of the bonds, so a formally empty shell has one too.", "What a shell has below the lowest energy that is counted, as in the 2s bands of N, O and F, is left out, so its count can be short.", "Energies are from the valence-band top, and states are counted down to −12 eV, or −17 for Tl 6s. A shell may have gaps between its marks, so its centre is a mean and needn't be a level. Weight in a distant band can pull a mark far out, and the centre too.", "The shares of the highest filled and the lowest empty state are means over any states that are degenerate with them. Those within 0.3 eV can differ, since a flatter band nearby can outweigh that state.", "The rest of the states lies in shells that aren't named, such as most elements' outer s, or in no orbital, as between the atoms.", "These states are calculated without spin–orbit coupling, which would split Tl 6p.", "The remaining notes are on the crystal's structure and ground state.", "The gap in r²SCAN+rVV10 is typically 20 to 30% too narrow, by our tests.", "With spin–orbit coupling a gap in r²SCAN+rVV10 is usually too narrow, so it needn't be nearer the real one than the gap without."], "structure": {"cell": {"a": 8.27, "b": 8.737, "c": 10.159, "alpha": 92.44, "beta": 100.66, "gamma": 104.99}, "sites": [["Tl", "2i", 0.0367, 0.3221, 0.1241], ["B", "2i", 0.3998, 0.2877, 0.7227], ["C", "2i", 0.1597, 0.6939, 0.3157], ["C", "2i", 0.1997, 0.0326, 0.7872], ["C", "2i", 0.2026, 0.3025, 0.4944], ["C", "2i", 0.2003, 0.0903, 0.3792], ["C", "2i", 0.2511, 0.4855, 0.8076], ["C", "2i", 0.2511, 0.0727, 1.0027], ["C", "2i", 0.3045, 0.0956, 0.5017], ["C", "2i", 0.3035, 0.7464, 0.1608], ["C", "2i", 0.3195, 0.6789, 0.3661], ["C", "2i", 0.3502, 0.2024, 0.9572], ["C", "2i", 0.3834, 0.7071, 0.7459], ["C", "2i", 0.4676, 0.5975, 0.7178], ["N", "2i", 0.1371, 0.2214, 0.3753], ["N", "2i", 0.1569, 0.967, 0.8949], ["N", "2i", 0.1503, 0.7368, 0.1864], ["N", "2i", 0.2476, 0.6356, 0.8025], ["N", "2i", 0.3056, 0.2319, 0.5759], ["N", "2i", 0.3168, 0.1761, 0.8189], ["N", "2i", 0.3824, 0.4554, 0.7581], ["N", "2i", 0.4121, 0.7129, 0.2664], ["H", "2i", 0.0535, 0.6806, 0.366], ["H", "2i", 0.1475, 0.9797, 0.6853], ["H", "2i", 0.1594, 0.3948, 0.8449], ["H", "2i", 0.1649, -0.0004, 0.2958], ["H", "2i", 0.1806, 0.4139, 0.5252], ["H", "2i", 0.2421, 0.0485, 0.1045], ["H", "2i", 0.3411, 0.7786, 0.0673], ["H", "2i", 0.3756, 0.0149, 0.5423], ["H", "2i", 0.3757, 0.6518, 0.4637], ["H", "2i", 0.4146, 0.8325, 0.7323], ["H", "2i", 0.4383, 0.3099, 1.0101], ["H", "2i", 0.42, 0.3915, 0.3246]], "relaxed_in": "r²SCAN+rVV10", "starting_structure": "a measured one from the Crystallography Open Database"}, "values": {"filled_shells": {"Tl 6s": {"electrons_per_atom": 1.9, "centre_eV": -2.6, "lower_mark_eV": -4.6, "upper_mark_eV": -0.1}, "Tl 6p": {"electrons_per_atom": 0.7, "centre_eV": -1.79, "lower_mark_eV": -6.0, "upper_mark_eV": -0.4}, "B 2p": {"electrons_per_atom": 1.5, "centre_eV": -6.75, "lower_mark_eV": -9.9, "upper_mark_eV": -4.3}, "C 2p": {"electrons_per_atom": 2.7, "centre_eV": -4.86, "lower_mark_eV": -9.6, "upper_mark_eV": -0.4}, "N 2p": {"electrons_per_atom": 3.6, "centre_eV": -4.57, "lower_mark_eV": -9.9, "upper_mark_eV": -1.4}, "H 1s": {"electrons_per_atom": 0.7, "centre_eV": -6.59, "lower_mark_eV": -9.8, "upper_mark_eV": -4.5}}, "shares_within_0.3_eV_of_the_valence_band_top_percent": {"C 2p": 72, "N 2p": 12, "Tl 6s": 11, "Tl 6p": 2, "the rest": 3}, "shares_within_0.3_eV_of_the_conduction_band_bottom_percent": {"C 2p": 49, "N 2p": 23, "Tl 6p": 14, "H 1s": 2, "B 2p": 1, "the rest": 11}, "shares_of_the_highest_filled_state_percent": {"C 2p": 59, "Tl 6s": 20, "N 2p": 14, "Tl 6p": 3, "the rest": 4}, "shares_of_the_lowest_empty_state_percent": {"C 2p": 44, "Tl 6p": 24, "N 2p": 19, "H 1s": 2, "the rest": 11}}, "ground_state": {"method": "r²SCAN+rVV10", "program": "our DFT code", "energy_above_hull_meV_per_atom": 178, "magnetic_order": "none"}, "run_times": {"this_property": ["Our DFT code, r²SCAN+rVV10 single point with density of states (68 atoms, 36 k-points, 294-point k-mesh for the density of states): 3.0 min on 16 vCPUs (AMD EPYC)."]}}